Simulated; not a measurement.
{"fragment": "Ta", "formula": "Ta", "covered_by": "F*, 12 in the cell, or 8.6 a nm²", "face": "Al₃Ta(110)", "about": "Part of a network of reactions for the thermal atomic layer deposition of Al3Ta on itself. The slab was cut from the crystal at rev-vdW-DF2's lattice (a = 3.846, c = 8.550 Å), and is 8.1 Å thick, with its lowest 57% of atoms held and Al outermost. In rev-vdW-DF2 it had the lowest surface energy of 23 endings of 9 low-index faces that aren't polar, each in its smallest cell, at chemical potentials midway between those of the film's equilibria with its two neighbouring solids. In rev-vdW-DF2's tests of this slab with Cl, CO and an adatom, a finer k-mesh than the energies' moved an energy of adsorption by up to 0.01 eV (0.7%), a wider cell (where the site was the same) by 0.01 eV (0.6%), and more held layers by 0.04 eV (2.3%), where the percentages are of those energies' mean size.", "method": "Plane-wave PAW DFT in our DFT code. rev-vdW-DF2 made the structures and vibrations, from starts that learned potentials proposed, and r²SCAN+rVV10, optB88-vdW and RPBE are single points on those structures. optB88-vdW is close kin to rev-vdW-DF2, so their agreement shows little. RPBE has no dispersion, so it binds large fragments too weakly, to the slab and to each other. A star marks what is adsorbed. Energies are electronic, with no zero-point energy unless they say so. PET-MAD ran with D3 dispersion. The slab is Al66Ta18, with its lowest 48 atoms held, in a cell of 1.40 nm² by 22.5 Å, with a dipole correction. Its k-mesh is 2×2 shifted for structures and 3×3 for energies, which are extrapolated from a Gaussian smearing of 0.2 eV. Each energy had a search for lower electronic states. rev-vdW-DF2's also tested for a magnet, and the other methods have spin only where it found one. In a bond or a structure the slab's atoms are marked (s) and the layer's (l), and z is from the slab's highest atom under the layer alone. Atoms count as bonded within 1.22 times the sum of their covalent radii plus 0.1 Å, and hollows of different stacking aren't told apart. Wavenumbers are with the slab held still, so by the reduced mass the stretch of a bond to one of its atoms is too low, by up to about half where that atom is much the lighter. The layer is held still too, so the stretch of a heavy atom's bond to one of its light atoms can be several times too low. The layer's copies are spectators, and whatever the equation names is added to them. Every structure has that same count, which stay whole on the slab but are arranged anew, and its energy is taken against the layer alone, as its own search arranged it, which needn't be the lowest way. What is added can squeeze the spectators into the rest of a small cell, which can cost more than on a wide face at this coverage. Only a metal atom that is added, bare or in a complex, may bond to spectators, and not if one of its ligands is their like. Any other bond to one counts as another species, and so as another step. Whether such a layer would form, or last at a process's temperature, isn't tested here.", "the_layer_alone_in_rev-vdW-DF2": {"copies_by_their_bonds": {"F to 2 Al": 12}}, "known_errors": ["Against 9 binding energies of H, O and small molecules on Ru, Rh and Ir, derived from measurements, the mean absolute error was 0.33 eV (29% of the mean size) in rev-vdW-DF2, 0.49 (43%) in r²SCAN+rVV10, 0.33 (29%) in optB88-vdW and 0.29 (25%) in RPBE. In rev-vdW-DF2, all of them were too strong. RPBE's error is mostly that of NH₃ and two alkanes, which it binds too weakly or not at all. In rev-vdW-DF2, 7 differences between them of over 0.2 eV (0.61 on average) were 25% off, and 100% had the right sign. So rev-vdW-DF2 missed our pass mark (0.2 eV and 25%, with differences under 50% off and 85% right in sign). Trends between faces are barely tested. No measured case had a halogen, a precursor or a large ligand, or was on Mo or a compound.", "That check is of clean faces. Among spectators only two values were checked, water's binding among O on Ru and CO's barrier to burning among O on Rh (with 0.44 of a layer, against the measured 0.5), and the mean absolute error was 0.18 eV (20% of the mean size) in rev-vdW-DF2, 0.33 (37%) in r²SCAN+rVV10, 0.18 (21%) in optB88-vdW and 0.27 (30%) in RPBE. These are too few for a pass.", "A lower arrangement may exist. A fragment that is no step's reactant has seldom had such a start.", "Of 161 random states and tops on covered faces, a search twice as long from another seed found one lower by over 0.1 eV for 29 (18%), by 1.12 eV at most, and only a higher one for 25. It found one for 1 of the 2 that had none.", "In 14 random cases with no spin in the narrower cells, VASP's r²SCAN+rVV10 gave the saddles' heights over their two ends within 0.008 eV of this program's on average (1.0% of their mean size), and 0.04 eV at worst."], "search": "The learned potential PET-MAD relaxed 68 starts, and then 48 changes to the lowest. Some were set aside, as a spectator rose out of contact with the slab (32 starts); one of the slab's atoms left its site (2 starts). Another learned potential relaxed the lowest again. DFT relaxed 3 of the proposed structures.", "reaction": "Ta(solid) → Ta*", "its_energy_eV": {"covered": {"rev-vdW-DF2": 1.68, "r²SCAN+rVV10": 1.79, "optB88-vdW": 1.55, "RPBE": 1.82, "range": "0.27 eV, 16% of their mean size (0.24 eV without RPBE)", "signs": "agree"}, "clean": {"rev-vdW-DF2": 2.2, "r²SCAN+rVV10": 2.41, "optB88-vdW": 2.14, "RPBE": 2.03}}, "rise_from_the_clean_face_eV": {"rev-vdW-DF2": -0.52, "r²SCAN+rVV10": -0.62, "optB88-vdW": -0.59, "RPBE": -0.2, "range": "0.42 eV, 87% of their mean size (0.10 eV without RPBE)", "signs": "agree"}, "in_rev-vdW-DF2": {"bonded": "Ta to 5 Al and 1 Ta; Ta to a spectator's F (×3)", "bonded_on_the_clean_face": "Ta to 6 Al and 1 Ta", "bonds_to_the_slab_Å": {"Ta1–Ta(s)": [2.63], "Ta1–Al(s)": [2.7, 2.85, 2.98, 2.99, 3.0]}, "bader_charge_e": 0.67, "work_function_eV": {"the_layer_alone": 5.18, "with_it": 4.78}, "wavenumbers_cm-1": "138 162 177", "to_the_nearest_spectators_Å": ["Ta1–F(l) 2.08", "Ta1–F(l) 2.16", "Ta1–F(l) 2.17"], "structure_Å": "Ta1 0.00 0.00 1.00; Ta(s) -0.96 -0.44 -1.42; Al(s) 1.76 -0.52 -1.36; Al(s) 0.45 -2.84 0.15; Al(s) -2.20 1.73 -0.04; Al(s) -2.18 -1.79 0.57; Al(s) 0.39 2.59 0.33; F(l) -1.63 -0.77 2.03; F(l) 0.88 -1.85 1.67; F(l) 2.05 0.61 1.34"}, "notes_on_the_results": {"doubts": ["Ta*, with the layer, moves an atom of the slab by about 1.09 Å, so it doesn't simply lie on the face as that was cut."]}, "run_times": ["a search for a fragment's layers with the learned potential PET-MAD (114 atoms): 6,255 s on 16 vCPUs (AMD EPYC).", "anneals by molecular dynamics, and relaxations with a learned potential, and not DFT (96 atoms): 105 s on one shared H100.", "relaxations with a learned potential, and not DFT, 2 runs (96 to 97 atoms): 2 to 3 s each on one shared H100.", "rev-vdW-DF2 relaxation of a slab in our DFT code, 8 runs (96 to 97 atoms): 53 to 190 s each on 16 vCPUs (AMD EPYC, Intel Xeon).", "rev-vdW-DF2 single point on a slab in our DFT code, with a search for lower electronic states, 4 runs (96 to 97 atoms): 53 to 617 s each on 16 vCPUs (AMD EPYC, Intel Xeon).", "a search for a fragment's poses with the learned potential PET-MAD (85 atoms): 87 s on 16 vCPUs (Intel Xeon).", "a search for a fragment's poses among spectators with the learned potential PET-MAD (97 atoms): 374 s on 16 vCPUs (Intel Xeon).", "r²SCAN+rVV10 single point on a slab in our DFT code, with a search for lower electronic states, 2 runs (96 to 97 atoms): 161 to 355 s each on 16 vCPUs (AMD EPYC, Intel Xeon).", "optB88-vdW single point on a slab in our DFT code, with a search for lower electronic states, 2 runs (96 to 97 atoms): 66 to 109 s each on 16 vCPUs (AMD EPYC, Intel Xeon).", "RPBE single point on a slab in our DFT code, with a search for lower electronic states, 2 runs (96 to 97 atoms): 42 to 47 s each on 16 vCPUs (AMD EPYC).", "rev-vdW-DF2 force constants of an adsorbate by finite differences in our DFT code (97 atoms): 86 s on 16 vCPUs (AMD EPYC)."]}